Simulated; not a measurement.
{"formula": "Ba3Mn2O6", "space_group": "I4/mmm", "property": "magnetocrystalline anisotropy and orbital moments", "method": {"name": "r²SCAN with spin–orbit coupling, by second variation with a local stand-in for r²SCAN's exchange–correlation kernel in the spins' response", "program": "dft", "known_error": "On 20 ferromagnetic metals in our tests, given their measured structures and orders, it had the measured easy direction for 15 and the anisotropy constant within a factor of two for 10, but another order can reverse its sign."}, "notes": ["These values belong to the calculated collinear order, which may well not be the real one, and another order would have others.", "The finest k-mesh has 1,296 points, with 185 empty bands and a smearing of 0.1 eV.", "An element's sites are numbered as they come in the structure.", "The remaining notes are on the crystal's structure and ground state.", "r²SCAN+U can choose the wrong magnetic order, or give one to a crystal that really has none."], "caution": "The crystal's structure or ground state is in some doubt; see the notes after the results.", "structure": {"cell": {"a": 3.948, "c": 21.745}, "sites": [["Ba", "2a", 0, 0, 0], ["Ba", "4e", 0, 0, 0.1831], ["Mn", "4e", 0, 0, 0.3995], ["O", "4e", 0, 0, 0.3084], ["O", "8g", 0, 0.5, 0.0872]], "relaxed_in": "r²SCAN+U (U = 1.7 eV on Mn)", "starting_structure": "a calculated one from the Alexandria database"}, "values": {"anisotropy_constant_MJ_per_m3": null}, "ground_state": {"method": "r²SCAN+U", "program": "dft", "energy_above_hull_meV_per_atom": 56, "magnetic_order": "antiferromagnetic", "kind_of_order_is_decided_in_this_method": false}, "notes_on_the_results": {"notes": ["None of the figures below is given as a value, since it is an oxide or a halide that comes out as a metal, which is often false and then spoils the anisotropy.", "Spin–orbit coupling is added to the collinear state by second variation. In r²SCAN the spin moments within atomic spheres are Mn ±3.24, O1 ±0.11 μB. This calculation leaves out the U, so its moments and gap differ from the ground state's.", "The easy axis comes out as c. Spins at right angles to it, along a, cost 0.267 meV per magnetic atom more, so K = 0.50 MJ/m³.", "Orbital moments within atomic spheres, in second variation, with the spins along c and then along a, and positive where parallel to the atom's spin: Mn −0.022 and −0.008; O2 0.003 and 0.001 μB.", "In the calculated order, spins are parallel out to 3.95 Å, and opposed in all of the Mn–Mn pairs at 4.37 Å and in none at 5.58 Å. The real crystal's pattern can be another.", "The remaining notes are on the crystal's structure and ground state.", "The Mn ions lie on a symmetry axis and, by a rough count from the net moment, may have their d level partly filled, and no run started from a Jahn–Teller distortion that alternates from ion to ion. So r²SCAN+U could have missed a gap that needs such a distortion, or an order of the orbitals or charges.", "The crystal comes out as a metal with its U, which suits insulators: a U favours moments, and an order of charges or orbitals that would open a gap can be missed."]}, "run_times": {"this_property": ["r²SCAN single point with force-theorem magnetic anisotropy, 2 runs (22 atoms, 162 k-points, spin-polarised): 68 s and 7.9 min (1,296-point k-mesh for the non-self-consistent bands) on 16 vCPUs (AMD EPYC).", "pymatgen, Ewald sums of magnetic dipoles: 1 s on 4 vCPUs (AMD EPYC).", "Together these used 2.4 vCPU-hours."]}}